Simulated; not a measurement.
{"formula": "C10H10CdCl2N2S2", "space_group": "C2/c", "property": "band gap", "method": {"name": "HSE06, without phonons or spin–orbit coupling, but for the values that name the coupling", "program": "dft", "known_error": ""}, "notes": ["HSE06's band edges were sought on its k-mesh, at points where the ground state's bands lie at or near their edges, and where its own levels pointed to a narrower gap. So a place that symmetry doesn't fix is usually taken from those bands, and is only rough.", "Coordinates of k are in the reciprocal axes of the conventional cell."], "values": {"band_gap_eV": 3.3, "gap_type": "indirect", "valence_top_at": "near k = (0.44, 0, −0.02)", "conduction_bottom_at": "zone-boundary point k = (0, 1, 0)", "least_direct_gap_eV": 3.37, "least_direct_gap_at": "near k = (0.64, 0.06, −0.03)", "band_gap_with_spin_orbit_eV": 3.3}, "structure": {"cell": {"a": 9.288, "b": 11.365, "c": 13.344, "beta": 107.6}, "sites": [["N", "8f", 0.0142, 0.0588, 0.3805], ["H", "8f", 0.0151, 0.1497, 0.3823], ["H", "8f", 0.0141, 0.2744, 0.8821], ["H", "8f", 0.2239, 0.1672, 0.6924], ["H", "8f", 0.2448, 0.058, 0.4523], ["H", "8f", 0.2581, 0.163, 0.9511], ["Cd", "4e", 0, 0.4574, 0.25], ["C", "8f", 0.0148, 0.179, 0.8814], ["C", "8f", 0.1195, 0.1193, 0.6602], ["C", "8f", 0.121, 0.004, 0.1622], ["C", "8f", 0.1467, 0.0024, 0.4209], ["C", "8f", 0.1509, 0.1183, 0.9216], ["S", "8f", 0.2255, 0.4066, 0.7851], ["Cl", "8f", 0.0359, 0.3338, 0.4094]], "relaxed_in": "r²SCAN+rVV10", "starting_structure": "a measured one from the Crystallography Open Database"}, "ground_state": {"method": "r²SCAN+rVV10", "program": "dft", "energy_above_hull_meV_per_atom": 203, "band_gap_eV": 2.6, "magnetic_order": "none"}, "notes_on_the_results": {"notes": ["Spin–orbit coupling doesn't change the gap in r²SCAN on this structure, and so is taken not to change HSE06's."]}, "run_times": {"this_property": ["HSE06 single point with band energies (54 atoms, 18 k-points, bands at 6 k-points): 57 s on 32 vCPUs (Intel Xeon).", "r²SCAN single point, 2 runs (54 atoms): 8 s (18 k-points) and 14 s (75 k-points) on 16 vCPUs (AMD EPYC).", "r²SCAN single point with band energies, 3 runs (54 atoms, 18 k-points): from 12 s (bands at 15 k-points) to 21 s (bands at 58 k-points) on 16 vCPUs (AMD EPYC), summing to 53 s.", "r²SCAN+SOC single point with band energies (54 atoms, 18 k-points, with a search for the band edges over many further k-points): 20 s on 16 vCPUs (AMD EPYC).", "Together these used 56 vCPU-minutes.", "Of these, the runs added for a study of the band edges with spin–orbit coupling (methods run: r²SCAN, r²SCAN+SOC) used 25 vCPU-minutes.", "A calculation may also rest on runs that weren't added for it."]}}